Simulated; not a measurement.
{"formula": "RbYMnWO6", "space_group": "P2_1", "property": "Bader charges", "method": {"name": "r²SCAN+U (U = 1.7 eV on Mn and 3 eV on W), with Bader's analysis of the density", "program": "our DFT code", "known_error": "In our tests on over 100 crystals, our DFT code's and VASP's mean charges of an element differed by 0.01 e in the median, and by about 0.3 e at most, in perchlorates, where our DFT code's match a calculation with all the electrons."}, "notes": ["Sites are numbered by element in the order of the structure's list, and are given only where an element's atoms differ by 0.05 e or more.", "A Bader charge is not an oxidation state: in a salt it's usually smaller, and in an alloy it also counts how the atoms share the space.", "Our own script averages the atoms' charges, and gives any maximum of the density on a bond between two like atoms of a non-metal or metalloid to those atoms.", "The values leave out spin–orbit coupling.", "The remaining notes are on the crystal's structure and ground state.", "In our tests on oxides of divalent Mn or Ni, the gap in r²SCAN with a U was mostly too narrow, by up to 1.8 eV.", "r²SCAN+U can choose the wrong magnetic order, or give one to a crystal that really has none."], "values": {"mean_charges_e": {"Rb": 0.87, "Y": 2.25, "Mn": 1.52, "W": 3.15, "O": -1.3}, "charges_of_unlike_sites_e": {"O1": -1.27, "O2": -1.23, "O3": -1.4, "O4": -1.17, "O5": -1.34, "O6": -1.37}, "mean_basin_volumes_Å3": {"Rb": 24.6, "Y": 12.0, "Mn": 12.4, "W": 8.8, "O": 14.0}}, "structure": {"cell": {"a": 5.36, "b": 5.536, "c": 9.556, "beta": 92.99}, "sites": [["Rb", "2a", 0.2349, 0, 0.0126], ["Y", "2a", 0.2684, 0.0528, 0.5003], ["Mn", "2a", 0.2558, 0.5038, 0.6984], ["W", "2a", 0.2196, 0.4932, 0.2756], ["O", "2a", 0.0617, 0.1897, 0.2615], ["O", "2a", 0.0735, 0.169, 0.7348], ["O", "2a", 0.1333, 0.448, 0.4916], ["O", "2a", 0.2952, 0.5115, 0.0957], ["O", "2a", 0.4271, 0.7626, 0.3485], ["O", "2a", 0.4836, 0.7916, 0.651]], "relaxed_in": "r²SCAN+U (U = 1.7 eV on Mn and 3 eV on W)", "starting_structure": "a calculated one from the Materials Project"}, "ground_state": {"method": "r²SCAN+U", "program": "our DFT code", "energy_above_hull_meV_per_atom": 27, "magnetic_order": "antiferromagnetic"}, "run_times": {"this_property": ["Our DFT code, r²SCAN+U single point with Bader charges (40 atoms, 72 k-points, spin-polarised): 2.2 min on 16 vCPUs (Intel Xeon)."]}}